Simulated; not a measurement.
{"formula": "ZnIn2SnAs4", "space_group": "I-42m", "property": "piezoelectric response", "method": {"name": "r²SCAN+rVV10, from the Berry phases and stresses of strained cells, the Born charges and the vibrations at Γ, at 0 K, with the response to a field in r²SCAN", "program": "dft", "known_error": "In our tests of r²SCAN on three crystals like wurtzite, d₃₃ was 2 to 20% from the measured one, and a soft crystal's coefficients, or those whose electrons' and atoms' parts largely cancel, can be much further off."}, "notes": ["The coefficients are the independent ones of one domain, in Voigt's notation, with x along a and y in the plane of a and b. e is for a held strain, and d for a free crystal.", "The values leave out spin–orbit coupling.", "The remaining notes are on the crystal's structure and ground state.", "The ground state's two gaps alone don't show whether spin–orbit coupling has inverted the bands.", "With spin–orbit coupling a gap in r²SCAN+rVV10 is usually too narrow, unless the bands are inverted, so it needn't be nearer the real one than the gap without."], "caution": "Some of these results are doubtful; see the notes after them.", "structure": {"cell": {"a": 5.958, "c": 11.958}, "sites": [["Zn", "2a", 0, 0, 0], ["In", "4d", 0, 0.5, 0.25], ["Sn", "2b", 0, 0, 0.5], ["As", "8i", 0.2389, 0.2389, 0.1193]], "relaxed_in": "r²SCAN+rVV10", "starting_structure": "a calculated one from the Materials Project"}, "values": {"largest_longitudinal_e_C_per_m2": null, "largest_longitudinal_d_pC_per_N": null, "largest_shear_d_pC_per_N": null, "size_of_hydrostatic_d_pC_per_N": null, "largest_longitudinal_g_mV_m_per_N": null, "largest_thickness_coupling_k2_percent": null, "largest_shear_thickness_coupling_k2_percent": null, "largest_clamped_film_e31f_C_per_m2": null, "largest_harvesting_figure_GPa": null, "e_C_per_m2": null, "d_pC_per_N": null}, "ground_state": {"method": "r²SCAN+rVV10", "program": "dft", "energy_above_hull_meV_per_atom": 6, "magnetic_order": "none"}, "notes_on_the_results": {"notes": ["The numbers that follow are only as calculated, and are too unsure to count as results. In r²SCAN+rVV10 the least direct gap is only 0.21 eV, which is too small for us to rely on the response to a field. The response to a field didn't converge with the k-points. The DFT code puts the error of ε∞ at 2.6.", "Piezoelectric stress coefficients, with x along a and y in the plane of a and b: e₁₄ = −0.08 and e₃₆ = −0.09 C/m². Strain coefficients, for a free crystal, as calculated but too unsure to count: d₁₄ = −1.8 and d₃₆ = −2.2 pC/N.", "Elastic constants, with the atoms free and no field: C₁₁ = 88.9, C₁₂ = 48.6, C₁₃ = 48.8, C₃₃ = 91.0, C₄₄ = 42.3 and C₆₆ = 42.0 GPa.", "The longitudinal e is largest in size along (x, y, z) = (0.58, 0.58, 0.58), at −0.10 C/m². Of that, −0.90 comes from the electrons with the atoms held, and +0.80 from the atoms' shifts.", "A plate's most nearly longitudinal thickness vibration has a coupling k² of up to 0.1%, with the plate's normal along (x, y, z) = (0.58, 0.58, 0.58). Along it, the static permittivity with the cell held is 16.1, and the stiffness against stretching is 119 GPa. A shear thickness vibration's k² is up to 0.1%, with the normal along (x, y, z) = (0.71, 0.00, 0.71). Its motion is along (x, y, z) = (0.00, 1.00, 0.00), with an e of 0.09 C/m² in size and a stiffness at zero field of 42.2 GPa. The static permittivity along that normal is 16.1.", "In a film that its substrate holds in the plane, the transverse coefficient e₃₁,f, which is the charge on its faces for a stretch in the plane, is up to 0.09 C/m² in size, with the film's normal along c. With that normal, e₃₁,f is −0.09 C/m² for a stretch along (x, y, z) = (0.71, 0.71, 0.00), against +0.09 for one across that. Of the −0.09, −0.79 comes from the electrons with the atoms held, and +0.70 from the atoms' shifts, to which the vibration at 223 cm⁻¹ (61% As, 22% Sn and 13% In, by kinetic energy) gives +0.61. The harvesting figure e₃₁,f²/ε is up to 0.1 GPa, with the normal along c, where the film's relative permittivity is 16.0.", "In size, the largest longitudinal d is 1.1 pC/N, along (x, y, z) = (0.58, 0.58, 0.58). The largest voltage coefficient g of a plate with electrodes on its faces, which is d over the free crystal's permittivity, both along its normal, is 7.9 mV m/N, along (x, y, z) = (0.58, 0.58, 0.58). The largest shear coefficient of any cut is 2.2 pC/N in size, with the field along c, and the shear in the plane normal to the field. The crystal isn't polar, so an equal pressure on all sides gives no polarisation.", "The electrons' and the atoms' parts largely cancel, so e and the figures that follow from it are rough.", "The remaining notes are on the crystal's structure and ground state.", "In r²SCAN+rVV10, a gap as narrow as this crystal's is often half the real one, or less."]}, "run_times": {"this_property": ["r²SCAN+rVV10 finite-difference Γ-point phonons with their ground state (8 atoms, 200 k-points): 2.3 min on 16 vCPUs (AMD EPYC).", "r²SCAN DFPT permittivity and Born charges with their ground state, 2 runs (8 atoms): 49 min (200 k-points, 4,608-point non-uniform k-mesh for the field's response in a reduced basis) and 3.4 h (800 k-points) on 32 vCPUs (Intel Xeon).", "r²SCAN+rVV10 single point with Berry-phase polarisation (8 atoms, 8×8×8 k-mesh): 96 s on 4 vCPUs (AMD EPYC).", "r²SCAN+rVV10 single point with Berry-phase polarisation, 4 runs (8 atoms, 8×8×8 k-mesh): 58 to 85 s each on 16 vCPUs (AMD EPYC), summing to 4.3 min.", "Together these used 136 vCPU-hours."]}}